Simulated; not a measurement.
{"property": "migration barrier of a dopant or an impurity", "host": "SnO", "host_structure": "tetragonal", "guest": "Mg", "defect": "interstitial Mg", "charge": 2, "unpaired_electrons": 0, "choice_of_charge": "Only this charge was tried. It needn't be the stable one at a given Fermi level.", "definition": "The highest point of the lowest path that was found on which the guest can travel without end in at least one direction, counted from the defect's lowest form (a form is a relaxed local minimum), at a fixed charge and spin. As for diffusion in equilibrium, the path needn't pass through that form, though a guest that starts there has to get out of it first. The guest may take a host atom's site while that atom stays beside it (within 3.3 Å for the lowest form, unless the path has a lower one, and about 4.7 Å on the way, or 0.3 Å more in the larger cell). It leaves out the energy to form the defect, and any trapping at others.", "method": "Plane-wave PAW DFT in our DFT code, on the host's r²SCAN lattice, with the supercell fixed and all atoms free. Forms were relaxed from many starts and joined by climbing-image elastic bands, in r²SCAN at 420 eV, in 64 sites with one mean-value k-point. The search then went on from its low forms and hops in 216 sites with one mean-value k-point. In all it took 226 relaxations and 172 bands in r²SCAN. r²SCAN's barrier is from single points on the deciding structures, at 520 eV with 2×2×2 k-points. HSE06's adds to each of those the change from r²SCAN to HSE06 in the 64-site cell, where both relaxed the forms and the bands. HSE06 had no search of its own. The barrier has no spin polarisation. Single points at 420 eV, with the searches' k-points, then tested the lowest form and the highest saddle against r²SCAN's triplet and, if that lay under 2.5 eV above, against a start with opposite spins. Warnings about magnetism can come from those. A charged cell has a uniform background, and no correction, which would nearly cancel in a barrier. There is no zero-point, thermal, spin–orbit or added dispersion term.", "known_errors": "Against measured barriers of interstitials, r²SCAN missed 13 in covalent semiconductors, mostly silicon, by 0.11 eV on average (at worst 0.75 too low); 5 of H, Li and He in TiO₂, SnO₂ and In₂O₃ by 0.42 eV on average (at worst 1.15 too low); and 10 loosely measured ones, most in nitrides, by 0.43 eV on average (at worst 1.15 too low). HSE06 did about as well. None was of a halogen or in HfO₂, ZrO₂ or Al₂O₃, and a measured barrier can include trapping or be along a harder direction. The search can miss a lower form or path. A second one, with other random starts and twice the effort, moved 3 of 97 barriers by over 0.1 eV. VASP, on the same structures, came within 0.02 eV of 18 r²SCAN barriers of closed-shell defects in hosts with a gap, on average, and 0.11 at worst.", "doubts": ["Some of these results are doubtful; see the notes after them."], "migration_barrier_eV": {"r2SCAN": 1.26, "HSE06": 1.25}, "r2SCAN_barrier_is_for_travel": "in all three dimensions, to within about 0.05 eV", "directions": {"about": "These are r²SCAN's as relaxed, and those by extent count from form A. Directions and planes are in the conventional cell, and stand for their equivalents, which together may span more dimensions than one path does. All but the lowest had a lighter search, and so are upper bounds.", "r2SCAN_barriers_by_extent_of_travel_eV": {"within the (0 0 1) plane": 1.25}}, "path": {"about": "Structures and energies here are r²SCAN's as relaxed, before the final single points, and energies count from form A. A letter stands for all of a form's copies by symmetry, and a hop may be taken either way. Up to five of the lowest forms are listed, with those on the path. Other atoms than those named may lie well off their sites.", "forms": {"A": {"r2SCAN_energy_eV": 0.0, "is": "Mg between the sites, with a displaced Sn atom 2.8 Å from it. Nearest to the guest are 4 O at 1.98 to 2.04 Å."}, "B": {"r2SCAN_energy_eV": 0.2, "is": "Mg between the sites. Nearest to the guest are 4 O at 1.96 to 2.07 Å."}, "C": {"r2SCAN_energy_eV": 0.25, "is": "Mg between the sites, with a displaced Sn atom 2.9 Å from it. Nearest to the guest are 4 O at 1.96 to 2.03 Å."}, "D": {"r2SCAN_energy_eV": 0.28, "is": "Mg between the sites. Nearest to the guest are 4 O at 1.97 to 2.14 Å."}, "E": {"r2SCAN_energy_eV": 0.29, "is": "Mg 0.7 Å from a site of Sn, with a displaced Sn atom 3.0 Å from it. Nearest to the guest are 4 O at 2.00 to 2.03 Å."}, "F": {"r2SCAN_energy_eV": 0.31, "is": "Mg between the sites. Nearest to the guest are 3 O at 1.96 to 1.99 Å."}, "G": {"r2SCAN_energy_eV": 0.77, "is": "Mg between the sites. Nearest to the guest are 2 O at 1.96 Å."}}, "hops": [{"hop": 1, "between": ["B", "A"], "largest_moves": "O by 1.1 Å and Mg by 0.4 Å", "r2SCAN_energies_along_it_eV": [0.2, 0.22, 0.32, 0.09, 0.0]}, {"hop": 2, "between": ["B", "F"], "largest_moves": "Mg by 0.9 Å, Sn by 0.8 Å and O by 0.7 Å", "r2SCAN_energies_along_it_eV": [0.2, 0.34, 0.3, 0.32, 0.4, 0.31]}, {"hop": 3, "between": ["G", "F"], "largest_moves": "Mg by 1.0 Å, O by 0.8 Å and Sn by 0.8 Å", "r2SCAN_energies_along_it_eV": [0.77, 0.76, 0.41, 0.34, 0.31]}, {"hop": 4, "between": ["G", "D"], "largest_moves": "Mg by 2.7 Å", "r2SCAN_energies_along_it_eV": [0.77, 0.81, 1.0, 1.25, 1.06, 0.76, 0.37, 0.28], "is_the_highest": true}, {"hop": 5, "between": ["D", "B"], "largest_moves": "O by 0.7 Å and Sn by 0.6 Å", "r2SCAN_energies_along_it_eV": [0.28, 0.3, 0.32, 0.21, 0.2]}], "a_sequence_of_hops_that_repeats": [1, 2, 3, 4, 5, 1], "at_the_highest_saddle": "Nearest to the guest are 2 O at 1.88 to 1.95 Å."}, "r2SCAN_as_relaxed_by_sites_in_the_supercell_eV": {"64": 0.76, "216": 1.25, "64, for the larger cell's form and saddle": 1.07}, "structures": {"about": "The cells are the host's r²SCAN ones. The atoms are those within 4.5 Å of the guest, in Å from it, as r²SCAN relaxed them. The saddle needn't lie beside the lowest form.", "space_group": "P4/nmm (129)", "conventional_cell_ang": [[3.808, 0.0, 0.0], [0.0, 3.808, 0.0], [0.0, 0.0, 4.94]], "supercell_ang": [[-11.423, 11.423, 0.0], [-11.423, -11.423, 0.0], [11.423, 0.0, 14.819]], "lowest_form": ["Mg 0.00 0.00 0.00", "O -1.96 0.00 0.23", "O 0.02 1.97 0.30", "O 0.02 -1.97 0.30", "O 1.95 0.00 0.62", "Sn 1.41 0.00 -2.41", "Sn -2.01 -1.99 1.25", "Sn -2.01 1.99 1.25", "Sn 1.90 -2.08 1.43", "Sn 1.90 2.07 1.43", "Sn 3.63 0.00 -0.68", "Sn 0.00 0.00 3.78", "Sn -3.69 0.00 -1.11", "Sn 0.02 -3.71 -1.06", "Sn 0.03 3.71 -1.06", "O 3.76 1.92 0.14", "O 3.76 -1.92 0.14", "O -3.80 -1.94 -0.03", "O -3.80 1.94 -0.03", "O -1.92 3.83 -0.01", "O -1.92 -3.82 -0.01", "O 1.93 -3.83 0.07", "O 1.93 3.84 0.08"], "highest_saddle": ["Mg 0.00 0.00 0.00", "O -1.28 0.50 -1.29", "O 0.80 -1.41 -1.09", "O 1.25 2.12 -0.53", "Sn 2.16 0.95 1.02", "Sn -1.06 -1.56 -2.33", "Sn -3.04 0.50 -0.03", "Sn -0.77 -1.28 2.82", "O 3.19 0.33 -0.69", "Sn 0.95 -3.28 0.11", "O -2.93 -1.50 -1.04", "Sn -1.09 2.40 -2.28", "O -0.98 -3.36 -1.07", "Sn 2.87 -1.36 -2.04", "Sn -0.80 2.37 2.85", "O -2.93 2.52 -1.16", "O -0.79 0.54 4.05", "Sn 2.91 2.27 -2.02", "O -0.76 4.12 -0.98", "O 1.14 -1.32 3.93", "Sn 1.04 4.23 0.21", "O 2.91 -3.17 -0.92", "Sn -2.85 -3.39 0.09"]}, "notes_on_the_results": {"doubts": ["r²SCAN's barrier changed by +0.50 eV from the smaller supercell to the larger, so it may not be converged in the cell's size."]}, "warnings_in_any_run_including_those_set_aside": {"cutoff_below_recommended": "The cutoff of 420 eV is below the recommended 500 eV.", "barrier_in_doubt": "The path is highest at an end point, so it has no barrier, to the accuracy of force_tolerance.", "neb_end_point": "The last end point has a residual force of 0.229 eV/Å, so the barrier from this end point is underestimated.", "lost_moment": "An atom or the cell lost its initial magnetic moment."}, "run_times": ["a first look at one charge, with several r²SCAN relaxations side by side, in our DFT code (65 atoms): 157 s on 16 vCPUs (AMD EPYC).", "a stretch of the search, which is many r²SCAN relaxations and elastic bands, in our DFT code, 12 runs (65 to 217 atoms): 739 to 13,764 s each on 16 vCPUs (AMD EPYC).", "r²SCAN single point, in our DFT code, 2 runs (65 atoms): 16 to 22 s each on 16 vCPUs (AMD EPYC).", "r²SCAN single point, at the higher cutoff and on the finer mesh, in our DFT code, 4 runs (217 atoms): 397 to 604 s each on 16 vCPUs (AMD EPYC).", "relaxations in r²SCAN and then in HSE06, in our DFT code (65 atoms): 96 s on 16 vCPUs (AMD EPYC).", "elastic bands in r²SCAN and then in HSE06, with their ends' relaxations, in our DFT code, 3 runs (65 atoms): 468 to 721 s each on 16 vCPUs (AMD EPYC).", "HSE06 single point, in our DFT code (65 atoms): 58 s on 16 vCPUs (AMD EPYC).", "r²SCAN single points that test a closed shell against spin-polarised states, in our DFT code (217 atoms): 771 s on 16 vCPUs (AMD EPYC).", "r²SCAN and HSE06 single points that test a closed shell against spin-polarised states, in our DFT code, 2 runs (65 atoms): 330 to 436 s each on 16 vCPUs (AMD EPYC)."]}